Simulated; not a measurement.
{"formula": "Nb2V2W3", "space_group": "C2/m", "property": "relaxed structure and formation energy", "method": {"name": "r²SCAN", "program": "our DFT code", "known_error": "On magnetic metals in our tests, it missed measured formation enthalpies by 0.08 eV per atom and volumes by 2% on average. Its competing phases and elements may have used any of our builds. Put on one zero, their energies agreed within 0.13 meV per atom in nine of ten, but about one magnetic run in fifty ended in another state."}, "notes": ["A learned potential took the relaxation's first steps, and DFT finished it. No distortion of lower symmetry was looked for, except any that an order of spins or orbitals brings, so the crystal may be unstable against one.", "The values with spin–orbit coupling rest on a further run, with no atom moved and the spins started along c. All the others leave it out. In our tests on six compounds, our DFT code and VASP differed by 0.01 eV per atom on average in the coupling's effect on the formation energy.", "The hull is built from a list of measured and predicted phases of these elements, in the same method. Most of those were relaxed by a learned potential and then loosely by DFT, which in a few left the potential's cell as it was.", "In our tests the cohesive energies of 22 transition metals missed by 0.4 eV per atom on average, and a compound carries its elements' errors in proportion.", "The states at the Fermi level are averaged over about 0.1 eV.", "A label such as W1 counts that element's sites, in the structure's order.", "The formation energy is relative to bcc Nb, bcc V and bcc W.", "Our list of phases has no other structure of this formula, so none was compared."], "caution": "Some of these results are doubtful; see the notes after them.", "structure": {"cell": {"a": 18.168, "b": 4.433, "c": 2.75, "beta": 95.54}, "sites": [["Nb", "4i", 0.1399, 0, 0.4241], ["V", "4i", 0.4321, 0, 0.2855], ["W", "2a", 0, 0, 0], ["W", "4i", 0.2866, 0, 0.8606]], "relaxed_in": "r²SCAN", "before_relaxation": {"source": "a calculated one from the Alexandria database", "space_group": "C2/m", "cell": {"a": 18.253, "b": 4.459, "c": 2.76, "beta": 95.59}, "sites": [["Nb", "4i", 0.1402, 0, 0.4266], ["V", "4i", 0.4322, 0, 0.2866], ["W", "2a", 0, 0, 0], ["W", "4i", 0.2869, 0, 0.8601]]}}, "values": {"formation_energy_eV_per_atom": -0.014, "energy_above_hull_meV_per_atom": 68, "cohesive_energy_eV_per_atom": 6.6, "band_gap_eV": 0.0, "states_at_fermi_level_per_eV_per_atom": 0.77, "unenhanced_sommerfeld_coefficient_mJ_per_K2_per_mol_of_atoms": 1.81, "density_g_per_cm3": 12.64, "volume_Å3_per_atom": 15.74, "magnetic_order": "ferromagnetic", "kind_of_order_is_decided_in_this_method": false, "net_moment_μB_per_formula_unit": 0.88, "formation_energy_with_spin_orbit_eV_per_atom": -0.003, "band_gap_with_spin_orbit_eV": 0.0, "states_at_fermi_level_with_spin_orbit_per_eV_per_atom": 0.78, "dimensions_of_bonding": 3, "is_polar": false, "nearest_neighbours_Å": {"V–V": 2.63, "Nb–W": 2.69, "V–W": 2.69, "W–W": 2.73}, "neighbours": {"Nb": "8 W at 2.69 to 3.21 Å, 4 V (2 at 2.73 and 2 at 3.15 Å) and 2 Nb at 2.75 Å", "V": "4 V (1 at 2.63, 2 at 2.75 and 1 at 3.05 Å), 6 W (3 at 2.69 to 2.79 and 3 at 3.13 to 3.21 Å) and 4 Nb (2 at 2.73 and 2 at 3.15 Å)", "W1": "8 V (4 at 2.69 and 4 at 3.13 Å), 4 Nb (2 at 2.69 and 2 at 3.12 Å) and 2 W at 2.75 Å", "W2": "6 W (2 at 2.73, 2 at 2.75 and 2 at 3.18 Å), 6 Nb (3 at 2.74 to 2.81 and 3 at 3.17 to 3.21 Å) and 2 V at 2.79 and 3.21 Å"}, "lowest_mixture_of_other_formulas": [{"formula": "Nb2V3W", "space_group": "R-3m", "share_of_atoms": 0.367, "formation_energy_eV_per_atom": -0.089, "structure_is_from": "Alexandria"}, {"formula": "NbW", "space_group": "Fd-3m", "share_of_atoms": 0.327, "formation_energy_eV_per_atom": -0.058, "structure_is_from": "OQMD"}, {"formula": "VW2", "space_group": "I4/mmm", "share_of_atoms": 0.306, "formation_energy_eV_per_atom": -0.096, "structure_is_from": "OQMD"}], "energy_above_that_mixture_meV_per_atom": 68}, "notes_on_the_results": {"notes": ["The magnetic order is undecided, since the lowest states are too close to rank with confidence. DFT often gives a metal weak moments that the real one lacks, so this one's may not be real."]}, "run_times": {"relaxation_and_ground_state": ["The learned potential PET-OMat, first guess at the structure, which DFT may not use (7 atoms): 9 s on 4 vCPUs (AMD EPYC).", "Our DFT code, r²SCAN single point, 5 runs (7 atoms): from 13 s (288 k-points, light settings) to 32 s (384 k-points, spin-polarised, light settings) on 4 vCPUs (Intel Xeon), summing to 1.9 min.", "Our DFT code, r²SCAN single point, 6 runs (spin-polarised): from 14 s (14 atoms, 144 k-points, light settings) to 1.9 min (14 atoms, 432 k-points) on 16 vCPUs (Intel Xeon), summing to 4.4 min.", "Our DFT code, r²SCAN relaxation, 4 runs (spin-polarised): from 44 s (7 atoms, 336 k-points, 8 steps) to 5.2 min (14 atoms, 432 k-points, 6 steps) on 16 vCPUs (Intel Xeon), summing to 7.8 min.", "Our DFT code, r²SCAN single point (7 atoms, 288 k-points, spin-polarised, light settings): 7.2 min on 4 vCPUs (Intel Xeon).", "Our DFT code, r²SCAN single point, 7 runs (14 atoms, spin-polarised, light settings): from 27 s (160 k-points) to 1.7 min (144 k-points) on 16 vCPUs (Intel Xeon), summing to 5.6 min.", "Our DFT code, r²SCAN single point with band energies (7 atoms, 864 k-points, bands at 538 k-points, spin-polarised): 38 s on 16 vCPUs (Intel Xeon).", "Our DFT code, r²SCAN single point with density of states (7 atoms, 180 k-points, 1,440-point k-mesh for the density of states, spin-polarised): 20 s on 16 vCPUs (Intel Xeon).", "Our DFT code, r²SCAN+SOC single point with density of states (7 atoms, 180 k-points, 1,440-point k-mesh for the density of states): 67 s on 16 vCPUs (AMD EPYC).", "Together these used 5.9 vCPU-hours."]}}